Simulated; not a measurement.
{"formula": "BiMnF5", "space_group": "C2/c", "property": "band gap and magnetic moments under pressure", "method": {"name": "r²SCAN+U (U = 1.7 eV on Mn), from cells of slightly less and more volume with the shape and atoms relaxed, at 0 K", "program": "dft", "known_error": "In our tests of r²SCAN on nine mostly stiff crystals without moments, the gap's dE/d ln V was on average 1.0 eV from the measured one and its dE/dP 7 meV per GPa, though a soft crystal's error per GPa can be many times that, and those tests say nothing of a magnet's slopes."}, "notes": ["The slopes leave out spin–orbit coupling, which can change them.", "The remaining notes are on the crystal's structure and ground state.", "In our tests on five chlorides and bromides, the gap in r²SCAN with a U was up to 1.5 eV too narrow. We have tested no fluoride, whose gap may be several eV too narrow.", "With spin–orbit coupling a gap in r²SCAN+U is usually too narrow, so it needn't be nearer the real one than the gap without.", "r²SCAN+U can choose the wrong magnetic order, or give one to a crystal that really has none."], "caution": "Some of these results are doubtful; see the notes after them.", "values": {"gap_slope_with_pressure_meV_per_GPa": 33.4, "gap_slope_with_log_volume_eV": -1.64, "least_direct_gap_slope_with_log_volume_eV": -1.37, "log_moment_slope_with_log_volume": 0.0, "hydrostatic_bulk_modulus_GPa": 49.0}, "structure": {"cell": {"a": 6.92, "b": 6.984, "c": 7.633, "beta": 95.46}, "sites": [["Bi", "4e", 0, 0.4838, 0.25], ["Mn", "4a", 0, 0, 0], ["F", "4e", 0, 0.8678, 0.25], ["F", "8f", 0.1353, 0.2293, 0.1472], ["F", "8f", 0.1931, 0.4282, 0.505]], "relaxed_in": "r²SCAN+U (U = 1.7 eV on Mn)", "starting_structure": "a calculated one from the Alexandria database"}, "ground_state": {"method": "r²SCAN+U", "program": "dft", "energy_above_hull_meV_per_atom": 60, "band_gap_eV": 3.2, "band_gap_with_spin_orbit_eV": 2.66, "magnetic_order": "antiferromagnetic"}, "notes_on_the_results": {"notes": ["With 2% less and more volume (steps of 0.02 in ln V), and the shape and atoms relaxed, in the same magnetic order, the pressure changes by +1.08 and −0.88 GPa, which is a bulk modulus of 49.0 GPa. Each 1% of volume changes a by 0.47%, b by 0.55% and c by −0.02%, and the angles too.", "The r²SCAN+U gap changes by +33 meV when squeezed and by −32 meV when stretched, so dE/d ln V is −1.64 eV and dE/dP is 33.4 meV per GPa.", "The least direct gap changes by +29 meV when squeezed and by −25 meV when stretched, so its dE/d ln V is −1.37 eV and its dE/dP is 27.9 meV per GPa.", "The integral of the spin density's size, which is 0.71 μB per atom, changes by 0.00% when squeezed and by −0.01% when stretched, so d ln m/d ln V is 0.00.", "In this method a strain lowers the structure's energy, so it is mechanically unstable, and these results are for it with its symmetry kept."]}, "run_times": {"this_property": ["r²SCAN+U relaxation in a fixed cell, 9 runs (14 atoms, 216 k-points, spin-polarised): from 29 s (2 steps) to 1.8 min (5 steps) on 16 vCPUs (AMD EPYC), summing to 7.5 min.", "r²SCAN+U single point with band energies, 3 runs (14 atoms, 216 k-points, spin-polarised): from 19 s (bands at 90 k-points) to 23 s (bands at 89 k-points) on 16 vCPUs (AMD EPYC), summing to 63 s.", "Together these used 2.3 vCPU-hours."]}}